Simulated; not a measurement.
{"material": "amorphous Ho₀.₉Ge₀.₁O₁.₅₅ on monolayer WSe₂", "family": "amorphous insulators on monolayer channels", "design": {"channel": "WSe2", "host": "Ho", "guest": "Ge", "share": 0.1, "nitrogen": 0}, "what": "one periodic stack of amorphous Ho₀.₉Ge₀.₁O₁.₅₅ and monolayer WSe₂, with two interfaces", "formula": "Ho42W12Ge5H8O77Se24", "method": "A stack is periodic, with one perfect trigonal prismatic sheet of 12 formula units between the two faces of a film of the insulator. The film was melted and quenched alone by the learned potential PET-MAD, with every mass set to 25 u, and four hydrogens on each face, which extra anions balance (two H₂O in an oxide). Restraints kept it within 21 Å, the anions apart, and each hydrogen on an anion near its face. That potential, with D3's dispersion, laid the sheet on the film and set the stack's height. Then r²SCAN+rVV10 relaxed its atoms for up to about eight steps at Γ, and r²SCAN at one other k-point lined up the sheet and the film's middle by the potentials at their atoms. The insulator's edges are medians over 6 cells of the glass alone, which PET-MAD quenched and r²SCAN relaxed. They are from PBE0 with 1/ε∞ of exact exchange, in one snapshot of PET-MAD's zero-point and 300 K vibrations. The sheet is cut from the 2H crystal, as r²SCAN+rVV10 relaxes that. Its edges are the free sheet's in HSE06, each moved as spin–orbit coupling moves r²SCAN's. The code is our DFT code, but for the crystal, the spin–orbit shifts and the glass's ε∞, which are VASP's.", "check_against_measurements": {"summary": "This method failed its check, against 20 barriers for holes by photoemission on MoS₂ and WS₂ of one or more layers. A change of insulator was 1.31 eV off (root mean square), where 0.5 was allowed and predicting no change gives 1.28. The values were 1.0 eV off, and the worst, one each of TiO₂ and ZnO, 2.5 eV. Three changes of channel on silica were 0.95 eV off, against 0.57. Six conduction edges by internal photoemission were from 0.4 eV too low to 1.4 eV too high. These figures are from before hydrogen was tethered to the anions in the melt. The channel's gap, which the barrier for electrons subtracts, is unchecked, as are the density, the permittivity and the bonds.", "properties": {}}, "known_limit": "Where our DFT code holds a lanthanide's 4f shell in the core, it uses pslibrary's PAW files with an added f projector. That projector was set by agreement with VASP, so a repeat in VASP isn't wholly independent.", "caveats": ["The barriers rest on the dipoles of the film's faces, which the potential and the assumed amount of hydrogen set, and the standard errors leave that out. The potential feels no long-range field, and nothing keeps a film unpolarised. So a stack's barriers are for the film's middle, between faces whose own can differ by 2 eV. An insulator that is grown on a sheet may meet it quite differently, and its screening of the sheet's gap isn't included.", "A stack has a gap if r²SCAN gives it over 0.3 eV at its one k-point. The others are averaged in, and the mean is unsound if they are the majority.", "The learned potential treated Ho as Y. DFT has Ho with its 4f shell in the core, so the edges leave out any 4f levels.", "By our own rule, a cell is partly crystallised if its cations' strongest Bragg peak is over half a perfect crystal's. Glassy ones have 0.15 to 0.4 of it, and some lie between.", "The hybrid's gaps of these glasses can miss those of real films by about 2 eV either way. Silica's is 9.9 eV against a measured 8.9 (Afanas'ev and Stesmans, 2000).", "The quick quench leaves defects in some films, such as molecules of water, or silicon with under four anions."], "this_stack": {"electron_barrier_ev": 2.436, "hole_barrier_ev": 1.374, "r2scan_gap_at_one_k_point_ev": 1.674}, "mean_of_all_stacks": {"electron_barrier_ev": 2.484, "hole_barrier_ev": 1.325, "percent_with_a_gap": 100.0}, "partly_crystallised": false, "strongest_bragg_peak_of_the_cations": 0.321, "closest_pair_across_without_hydrogen": {"atoms": "Se–O", "angstrom": 3.02}, "hydrogens_on_no_anion": 0, "quench_ps": 14.7, "structure_from_learned_potential": {"lattice_angstrom": [[11.424, 0.0, 0.0], [-5.712, 9.894, 0.0], [0.0, 0.0, 25.522]], "sites_fractional": [["W", 0.1362, 0.6367, 0.0691], ["Se", 0.8028, 0.3054, 0.0023], ["Se", 0.8029, 0.3036, 0.1338], ["W", 0.3025, 0.9716, 0.0688], ["Se", 0.9694, 0.6366, 0.0057], ["Se", 0.9697, 0.6367, 0.1347], ["W", 0.1359, 0.1375, 0.0684], ["Se", 0.8038, 0.8034, 0.0036], ["Se", 0.8011, 0.8048, 0.1341], ["W", 0.3027, 0.4713, 0.0682], ["Se", 0.9697, 0.1377, 0.0028], ["Se", 0.9692, 0.1377, 0.1322], ["W", 0.4692, 0.8033, 0.0675], ["Se", 0.1365, 0.4714, 0.003], ["Se", 0.1356, 0.4696, 0.1335], ["W", 0.4705, 0.306, 0.0683], ["Se", 0.1342, 0.969, 0.0043], ["Se", 0.1371, 0.9725, 0.1345], ["W", 0.6361, 0.6373, 0.0685], ["Se", 0.3029, 0.3041, 0.0035], ["Se", 0.3031, 0.3048, 0.1332], ["W", 0.8032, 0.9709, 0.0676], ["Se", 0.4702, 0.6369, 0.0028], ["Se", 0.4687, 0.6378, 0.1331], ["W", 0.6373, 0.1396, 0.0678], ["Se", 0.3022, 0.8049, 0.0035], ["Se", 0.3031, 0.8039, 0.1333], ["W", 0.802, 0.4699, 0.0692], ["Se", 0.4698, 0.138, 0.0035], ["Se", 0.47, 0.14, 0.1328], ["W", 0.9692, 0.8042, 0.0701], ["Se", 0.6373, 0.4715, 0.0033], ["Se", 0.6355, 0.4708, 0.1341], ["W", 0.9688, 0.3045, 0.0678], ["Se", 0.6365, 0.9713, 0.0026], ["Se", 0.6349, 0.9708, 0.1313], ["Ge", 0.9913, 0.7612, 0.301], ["O", 0.6088, 0.736, 0.5448], ["O", 0.2622, 0.633, 0.5335], ["O", 0.6046, 0.4935, 0.7754], ["Ge", 0.2548, 0.1842, 0.8645], ["O", 0.4989, 0.9419, 0.8641], ["Ho", 0.3086, 0.9064, 0.881], ["O", 0.3438, 0.1184, 0.4227], ["O", 0.118, 0.2692, 0.2411], ["Ho", 0.715, 0.5841, 0.5266], ["O", 0.5627, 0.5807, 0.2559], ["Ho", 0.4069, 0.7954, 0.7147], ["O", 0.1887, 0.3211, 0.5782], ["O", 0.602, 0.2319, 0.3035], ["O", 0.3815, 0.8591, 0.4471], ["Ho", 0.2621, 0.8193, 0.522], ["O", 0.1025, 0.3939, 0.6642], ["O", 0.3514, 0.0332, 0.5535], ["Ho", 0.9938, 0.0974, 0.2975], ["O", 0.7733, 0.6726, 0.4505], ["Ge", 0.1313, 0.2587, 0.5141], ["Ho", 0.3245, 0.3977, 0.2826], ["O", 0.0287, 0.4104, 0.7911], ["O", 0.1465, 0.6736, 0.8861], ["O", 0.3006, 0.3866, 0.7345], ["O", 0.8989, 0.2343, 0.3189], ["O", 0.8816, 0.5875, 0.2903], ["Ho", 0.5673, 0.5395, 0.4095], ["Ho", 0.1206, 0.5986, 0.6421], ["Ho", 0.8788, 0.1736, 0.4017], ["Ge", 0.5392, 0.3744, 0.6244], ["Ho", 0.4359, 0.5213, 0.8015], ["O", 0.6463, 0.9026, 0.7296], ["O", 0.9412, 0.7202, 0.895], ["O", 0.1121, 0.7168, 0.46], ["O", 0.9505, 0.1708, 0.524], ["O", 0.213, 0.1507, 0.3114], ["O", 0.6839, 0.6933, 0.3528], ["O", 0.5955, 0.674, 0.8486], ["O", 0.3476, 0.3684, 0.8735], ["O", 0.1604, 0.8376, 0.2796], ["O", 0.1861, 0.6903, 0.7168], ["O", 0.8422, 0.4978, 0.5083], ["Ho", 0.8167, 0.3159, 0.8096], ["O", 0.8981, 0.1462, 0.6986], ["Ho", 0.7852, 0.6856, 0.8309], ["O", 0.2981, 0.1792, 0.7997], ["O", 0.6351, 0.3888, 0.6787], ["Ho", 0.1027, 0.6321, 0.7955], ["O", 0.9199, 0.8651, 0.2866], ["Ho", 0.3169, 0.0103, 0.6369], ["O", 0.4833, 0.9662, 0.6562], ["O", 0.2476, 0.5593, 0.2668], ["O", 0.5993, 0.209, 0.4772], ["Ho", 0.2345, 0.2304, 0.3952], ["O", 0.4417, 0.641, 0.4367], ["O", 0.8818, 0.791, 0.5505], ["Ho", 0.8992, 0.571, 0.4252], ["O", 0.8247, 0.8988, 0.8505], ["Ho", 0.4067, 0.5666, 0.5172], ["Ho", 0.5541, 0.2006, 0.3923], ["O", 0.4068, 0.6957, 0.7881], ["O", 0.4439, 0.3831, 0.3532], ["O", 0.7864, 0.9699, 0.3414], ["O", 0.6642, 0.092, 0.3876], ["O", 0.4016, 0.9916, 0.34], ["Ho", 0.6105, 0.7483, 0.6288], ["Ho", 0.4792, 0.2599, 0.7414], ["O", 0.7845, 0.0104, 0.2422], ["Ho", 0.6061, 0.864, 0.8245], ["O", 0.1859, 0.8504, 0.8119], ["Ho", 0.6836, 0.1076, 0.6845], ["O", 0.2082, 0.6766, 0.3596], ["Ho", 0.7908, 0.5751, 0.718], ["O", 0.3012, 0.0907, 0.9021], ["O", 0.6623, 0.2255, 0.7521], ["O", 0.7892, 0.2305, 0.6118], ["O", 0.5271, 0.8336, 0.3164], ["O", 0.5197, 0.5162, 0.6095], ["O", 0.7689, 0.7255, 0.6664], ["O", 0.8415, 0.1406, 0.8302], ["O", 0.4507, 0.3143, 0.2478], ["O", 0.8941, 0.7851, 0.7609], ["O", 0.3931, 0.6508, 0.6556], ["Ge", 0.9414, 0.065, 0.8365], ["Ho", 0.6885, 0.7977, 0.2839], ["Ho", 0.553, 0.8644, 0.4061], ["O", 0.1714, 0.7977, 0.6064], ["Ho", 0.6627, 0.0729, 0.3006], ["Ho", 0.6428, 0.4397, 0.2998], ["Ho", 0.0701, 0.4526, 0.321], ["O", 0.3466, 0.0509, 0.7218], ["O", 0.4659, 0.9804, 0.2398], ["O", 0.9333, 0.5937, 0.6562], ["Ho", 0.0782, 0.292, 0.7428], ["O", 0.0036, 0.7809, 0.3725], ["Ho", 0.3702, 0.1099, 0.276], ["O", 0.0862, 0.1465, 0.8775], ["Ho", 0.8574, 0.8598, 0.3941], ["Ho", 0.9581, 0.2033, 0.6159], ["O", 0.1906, 0.3789, 0.3533], ["Ho", 0.2038, 0.5819, 0.436], ["Ho", 0.807, 0.9234, 0.5293], ["O", 0.5973, 0.3426, 0.567], ["O", 0.0164, 0.091, 0.3901], ["O", 0.0719, 0.9624, 0.6743], ["Ho", 0.4119, 0.204, 0.504], ["Ho", 0.973, 0.7869, 0.6221], ["O", 0.7959, 0.9651, 0.6171], ["Ho", 0.1506, 0.9738, 0.7578], ["O", 0.5018, 0.4453, 0.4902], ["O", 0.1929, 0.1589, 0.4904], ["O", 0.9862, 0.4301, 0.4081], ["O", 0.203, 0.3946, 0.4705], ["Ho", 0.3101, 0.4273, 0.6509], ["O", 0.8757, 0.5369, 0.7991], ["O", 0.7547, 0.9399, 0.4492], ["O", 0.0184, 0.0759, 0.7743], ["Ho", 0.7475, 0.2964, 0.535], ["Ho", 0.8603, 0.932, 0.709], ["O", 0.3792, 0.2504, 0.6474], ["O", 0.6927, 0.4321, 0.3867], ["Ho", 0.236, 0.8817, 0.3941], ["Ho", 0.323, 0.7708, 0.2869], ["H", 0.4876, 0.9812, 0.2034], ["H", 0.7934, 0.0284, 0.2052], ["H", 0.0922, 0.3199, 0.2186], ["H", 0.551, 0.5445, 0.221], ["H", 0.3518, 0.3928, 0.9101], ["H", 0.9493, 0.7676, 0.9273], ["H", 0.1478, 0.6121, 0.9116], ["H", 0.0146, 0.6959, 0.8945]]}, "structure_after_r2scan": {"lattice_angstrom": [[11.424, 0.0, 0.0], [-5.712, 9.894, 0.0], [0.0, 0.0, 25.522]], "sites_fractional": [["W", 0.1209, 0.6191, 0.0683], ["Se", 0.7871, 0.2862, 0.0026], ["Se", 0.7877, 0.2852, 0.134], ["W", 0.2878, 0.9537, 0.0681], ["Se", 0.9537, 0.6176, 0.0038], ["Se", 0.9545, 0.6188, 0.1345], ["W", 0.1212, 0.1197, 0.0675], ["Se", 0.788, 0.7857, 0.0026], ["Se", 0.7869, 0.786, 0.1338], ["W", 0.2872, 0.4521, 0.0679], ["Se", 0.9541, 0.1195, 0.0019], ["Se", 0.9556, 0.1199, 0.1327], ["W", 0.454, 0.7856, 0.0673], ["Se", 0.121, 0.4529, 0.0023], ["Se", 0.1209, 0.4524, 0.1335], ["W", 0.4545, 0.2874, 0.0676], ["Se", 0.1198, 0.9514, 0.0028], ["Se", 0.1214, 0.9537, 0.1339], ["W", 0.621, 0.6192, 0.0679], ["Se", 0.2875, 0.2861, 0.0022], ["Se", 0.288, 0.2859, 0.1336], ["W", 0.788, 0.9527, 0.0674], ["Se", 0.4542, 0.6185, 0.0021], ["Se", 0.4536, 0.6193, 0.1333], ["W", 0.6209, 0.1194, 0.068], ["Se", 0.2878, 0.7873, 0.0023], ["Se", 0.2877, 0.786, 0.1333], ["W", 0.7872, 0.4523, 0.0687], ["Se", 0.4557, 0.1201, 0.0028], ["Se", 0.4539, 0.1222, 0.1332], ["W", 0.954, 0.7852, 0.0688], ["Se", 0.6221, 0.4535, 0.0023], ["Se", 0.62, 0.4525, 0.1339], ["W", 0.9542, 0.286, 0.0677], ["Se", 0.6213, 0.9532, 0.0019], ["Se", 0.6201, 0.9512, 0.1323], ["Ge", 0.9885, 0.7573, 0.3048], ["O", 0.6156, 0.744, 0.5457], ["O", 0.2747, 0.651, 0.5452], ["O", 0.605, 0.4989, 0.7696], ["Ge", 0.2648, 0.19, 0.8627], ["O", 0.499, 0.9433, 0.8567], ["Ho", 0.3129, 0.9127, 0.8759], ["O", 0.347, 0.1122, 0.4249], ["O", 0.123, 0.263, 0.2418], ["Ho", 0.7193, 0.5927, 0.5269], ["O", 0.5655, 0.5793, 0.2619], ["Ho", 0.4153, 0.8041, 0.7132], ["O", 0.1915, 0.3133, 0.5822], ["O", 0.6007, 0.2279, 0.3056], ["O", 0.384, 0.851, 0.4471], ["Ho", 0.2739, 0.8304, 0.5228], ["O", 0.1064, 0.4051, 0.6623], ["O", 0.3596, 0.0447, 0.553], ["Ho", 0.9947, 0.0965, 0.2999], ["O", 0.7739, 0.6709, 0.4505], ["Ge", 0.1384, 0.2686, 0.5163], ["Ho", 0.3255, 0.3932, 0.2853], ["O", 0.029, 0.4343, 0.783], ["O", 0.1482, 0.6831, 0.8796], ["O", 0.2956, 0.3934, 0.7346], ["O", 0.9046, 0.2329, 0.3219], ["O", 0.8677, 0.5887, 0.2919], ["Ho", 0.5664, 0.5364, 0.4125], ["Ho", 0.1367, 0.615, 0.6389], ["Ho", 0.8717, 0.155, 0.4026], ["Ge", 0.5433, 0.3834, 0.6242], ["Ho", 0.4411, 0.5237, 0.7989], ["O", 0.6546, 0.9122, 0.7284], ["O", 0.9472, 0.7361, 0.8936], ["O", 0.1187, 0.7207, 0.4633], ["O", 0.9577, 0.1709, 0.5253], ["O", 0.2154, 0.1431, 0.3119], ["O", 0.664, 0.7105, 0.3629], ["O", 0.6019, 0.6773, 0.846], ["O", 0.3537, 0.3745, 0.8716], ["O", 0.1544, 0.8267, 0.2812], ["O", 0.1981, 0.7086, 0.714], ["O", 0.8437, 0.5035, 0.5098], ["Ho", 0.824, 0.3324, 0.8064], ["O", 0.903, 0.1545, 0.6969], ["Ho", 0.7937, 0.6983, 0.8284], ["O", 0.3132, 0.1904, 0.7983], ["O", 0.6471, 0.398, 0.6759], ["Ho", 0.0981, 0.65, 0.7892], ["O", 0.9141, 0.862, 0.2957], ["Ho", 0.3252, 0.017, 0.6358], ["O", 0.4898, 0.9735, 0.6549], ["O", 0.2502, 0.5534, 0.2706], ["O", 0.6029, 0.2162, 0.4778], ["Ho", 0.236, 0.2178, 0.3936], ["O", 0.4415, 0.6402, 0.4402], ["O", 0.8859, 0.7985, 0.5503], ["Ho", 0.9026, 0.5718, 0.4275], ["O", 0.8274, 0.9135, 0.8444], ["Ho", 0.4109, 0.5758, 0.5197], ["Ho", 0.5552, 0.1966, 0.394], ["O", 0.4198, 0.6996, 0.7838], ["O", 0.4463, 0.3782, 0.3552], ["O", 0.787, 0.9744, 0.3443], ["O", 0.6595, 0.0843, 0.389], ["O", 0.4026, 0.9906, 0.3405], ["Ho", 0.6156, 0.7546, 0.629], ["Ho", 0.4908, 0.268, 0.7381], ["O", 0.7821, 0.005, 0.2451], ["Ho", 0.607, 0.8618, 0.8196], ["O", 0.1898, 0.8666, 0.8091], ["Ho", 0.6909, 0.1136, 0.6834], ["O", 0.217, 0.6794, 0.3614], ["Ho", 0.7945, 0.5859, 0.7153], ["O", 0.3102, 0.0961, 0.9011], ["O", 0.6711, 0.2349, 0.7495], ["O", 0.7915, 0.2332, 0.6108], ["O", 0.5281, 0.8373, 0.316], ["O", 0.5228, 0.5246, 0.6106], ["O", 0.7761, 0.7336, 0.6646], ["O", 0.8765, 0.1775, 0.8263], ["O", 0.4532, 0.3145, 0.2483], ["O", 0.8985, 0.7946, 0.7585], ["O", 0.4004, 0.658, 0.6569], ["Ge", 0.9526, 0.0785, 0.8324], ["Ho", 0.6859, 0.7961, 0.2881], ["Ho", 0.5594, 0.8536, 0.4049], ["O", 0.1783, 0.812, 0.6054], ["Ho", 0.6594, 0.0678, 0.3029], ["Ho", 0.6422, 0.4337, 0.303], ["Ho", 0.0759, 0.4473, 0.3275], ["O", 0.3543, 0.0597, 0.72], ["O", 0.4602, 0.9765, 0.2405], ["O", 0.9469, 0.6081, 0.6569], ["Ho", 0.0763, 0.305, 0.7413], ["O", 0.0051, 0.7744, 0.376], ["Ho", 0.3759, 0.1101, 0.2777], ["O", 0.0939, 0.1435, 0.8756], ["Ho", 0.8599, 0.8577, 0.3955], ["Ho", 0.9634, 0.2112, 0.6156], ["O", 0.1923, 0.3663, 0.3551], ["Ho", 0.2107, 0.5947, 0.4393], ["Ho", 0.8113, 0.9299, 0.531], ["O", 0.598, 0.3492, 0.5664], ["O", 0.0177, 0.0836, 0.3899], ["O", 0.0751, 0.9702, 0.673], ["Ho", 0.4176, 0.2134, 0.5038], ["Ho", 0.9809, 0.7963, 0.6215], ["O", 0.8002, 0.9712, 0.618], ["Ho", 0.1618, 0.9924, 0.7543], ["O", 0.5054, 0.454, 0.4931], ["O", 0.2071, 0.1812, 0.4865], ["O", 0.9978, 0.4439, 0.4091], ["O", 0.2027, 0.4179, 0.4812], ["Ho", 0.3128, 0.4345, 0.6521], ["O", 0.8739, 0.5508, 0.7976], ["O", 0.7611, 0.9423, 0.45], ["O", 0.0297, 0.0893, 0.7704], ["Ho", 0.7472, 0.3036, 0.5366], ["Ho", 0.8681, 0.9413, 0.7068], ["O", 0.3875, 0.2607, 0.6505], ["O", 0.6931, 0.4335, 0.3884], ["Ho", 0.2421, 0.8805, 0.3956], ["Ho", 0.3208, 0.7664, 0.2886], ["H", 0.4832, 0.975, 0.2044], ["H", 0.7905, 0.0227, 0.2081], ["H", 0.0975, 0.3221, 0.2249], ["H", 0.552, 0.5338, 0.2286], ["H", 0.3578, 0.4037, 0.9074], ["H", 0.9736, 0.8041, 0.9207], ["H", 0.1485, 0.6171, 0.903], ["H", 0.0188, 0.7097, 0.8917]]}, "definitions": "The barrier for holes is the channel's valence edge less the insulator's, and that for electrons is the insulator's conduction edge less the channel's. By our own rule, the glass's valence edge passes over one filled level for every 20 anions, which in oxides usually puts it 0.2 to 0.7 eV under the highest, and with nitrogen can put it further. Its conduction edge passes over up to as many empty levels that are spread over fewer than ten atoms.", "run_times": ["r²SCAN and HSE06 on the channel in our DFT code, 2 runs (3 to 12 atoms): 24 to 45 s each on 16 vCPUs (AMD EPYC, Intel Xeon).", "melt, quench and vibrations of the glass with PET-MAD, 6 runs (102 atoms): 1,863 to 2,447 s each on 4 vCPUs (AMD EPYC).", "r²SCAN relaxation of the glass in our DFT code, 6 runs (102 atoms): 233 to 535 s each on 16 vCPUs (AMD EPYC, Intel Xeon).", "levels of the glass in our DFT code, once with HSE06 and twice with dielectric-dependent PBE0, 6 runs (102 atoms): 219 to 376 s each on 16 vCPUs (AMD EPYC).", "melt and quench of the film with PET-MAD, 16 runs (132 atoms): 800 to 4,768 s each on 4 vCPUs (AMD EPYC, Intel Xeon).", "relaxation of the sheet on the film with PET-MAD and D3, 16 runs (168 atoms): 391 to 791 s each on 4 vCPUs (AMD EPYC).", "r²SCAN+rVV10 relaxation of the stack in our DFT code, 16 runs (168 atoms): 92 to 549 s each on 16 vCPUs (AMD EPYC, Intel Xeon)."]}